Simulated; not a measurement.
{"formula": "Ba2Ag2NiO2Se2", "space_group": "I4/mmm", "property": "magnetic ground state among collinear orders", "method": {"name": "r²SCAN", "program": "dft", "known_error": "On insulators without a U in our tests, it told rightly whether a magnet has a net moment or is an antiferromagnet in 124 of 135, missed measured ordered moments by 0.4 μB on average, and gave an order to 9 of 22 that really have none."}, "notes": ["The moments are spins alone, and a site's is that within a sphere whose radius is about 0.4 of its atom's shortest bond."], "caution": "Some of these results are doubtful; see the notes after them.", "structure": {"cell": {"a": 4.219, "c": 20.015}, "sites": [["Ag", "4d", 0, 0.5, 0.25], ["Ba", "4e", 0, 0, 0.4143], ["Ni", "2a", 0, 0, 0], ["O", "4c", 0, 0.5, 0], ["Se", "4e", 0, 0, 0.161]], "relaxed_in": "r²SCAN", "starting_structure": "a calculated one from the Open Quantum Materials Database"}, "values": {"magnetic_order": "antiferromagnetic", "kind_of_order_is_decided_in_this_method": true, "net_moment_μB_per_formula_unit": 0.0, "site_moments_μB": {"Ni": [1.54, -1.54]}, "list_of_orders": [{"order": "the ground state's order (spins opposed in all of the Ni–Ni pairs at 4.22 Å and half at 10.47 Å)", "energy_meV_per_magnetic_atom": -101}, {"order": "spins opposed in 3/4 of the Ni–Ni pairs at 4.22 Å and half at 10.47 Å", "energy_meV_per_magnetic_atom": -80}, {"order": "spins opposed in half of the Ni–Ni pairs at 4.22 Å and half at 10.47 Å", "energy_meV_per_magnetic_atom": -54}, {"order": "parallel spins", "energy_meV_per_magnetic_atom": 0}]}, "ground_state": {"method": "r²SCAN", "program": "dft", "energy_above_hull_meV_per_atom": 62}, "notes_on_the_results": {"notes": ["By their coarse meshes of k-points, the list's energies can be several meV off.", "Spins are opposed in all of the Ni–Ni pairs at 4.22 Å and in none at 5.97 Å. The spins form alternating (110) layers, 3.0 Å apart. The pairs that O bridges at over 140° are Ni–O–Ni at 4.22 Å (180°), all opposed.", "This is the lowest state found from six collinear starts. The list's distances and energies, per Ni, are from rougher runs with fewer k-points, on the structure relaxed from parallel spins. With the two compared states relaxed and with the full k-points, this state lies 103 meV per Ni below parallel spins. The list leaves out further states, from +315 up. In the list, the state at 0 is a metal.", "Without a U, the gap in r²SCAN of a compound with moments on an open d shell can be several times too narrow."]}}